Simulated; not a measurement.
{"formula": "FrAmW2O8", "space_group": "P-1", "property": "orbital make-up of the electronic states", "method": {"name": "r²SCAN+U (U = 3 eV on W), with Löwdin's projections of the states", "program": "our DFT code", "known_error": "In our tests on eleven compounds of Cr to Ni, VASP's U, which acts on other orbitals than our DFT code's, gave the d states 1 to 9 points more of the valence edge, in one made the lowest empty state another band's, and moved the d states' centre up by up to 0.4 eV and the anion's p down by up to 0.6 in the five where those were compared, while another choice of orbitals often changes a share by 10 to 60% of itself."}, "notes": ["Our DFT code projects the states on free atoms' orbitals, made orthogonal by Löwdin's method, and our own script averages over energy, so counts and shares are approximate.", "A shell's centre is the mean energy of the middle 80% of its filled states, over all its element's atoms, and its marks are the means around their 10% and 90% points. Its count includes its share of the bonds, so a formally empty shell has one too.", "What a shell has below the lowest energy that is counted, as in the 2s bands of N, O and F, is left out, so its count can be short.", "Energies are from the valence-band top, and states are counted down to −12 eV. A shell may have gaps between its marks, so its centre is a mean and needn't be a level. Weight in a distant band can pull a mark far out, and the centre too.", "The U lowers the filled states of the shell that it acts on and raises the empty ones, so these figures depend on its size.", "In reality the 5f states of Am are much changed by spin–orbit coupling and by correlation, which are left out, so their figures are only a rough guide.", "The shares of the highest filled and the lowest empty state are means over any states that are degenerate with them. Those within 0.3 eV can differ, since a flatter band nearby can outweigh that state.", "The rest of the states lies in shells that aren't named, such as most elements' outer s, or in no orbital, as between the atoms. Most metals' empty p shells aren't projected on, so their neighbours' counts and shares take in part of that weight.", "The d shell of Am is wide enough to take in part of the neighbours' states, so its weight in the filled states can be too high.", "These states are calculated without spin–orbit coupling, which would split W 5d.", "The remaining notes are on the crystal's structure and ground state.", "Nearly all the compounds of Am and Fr from which the hull is built are copies of like elements' compounds, so a missing competing phase is likelier than usual.", "A partly filled 5f shell has several states in r²SCAN, and a calculation can end in one that is up to 0.1 eV per atom above the lowest, with another gap and another ranking of the magnetic orders. An order of the 5f electrons can distort a crystal far more here than it really does: in our tests it strained a cubic one by 3.5%. In our tests against measurement, r²SCAN bound trivalent americium too weakly, by about 0.8 eV for each Am atom, and tetravalent by 0.4. So it can make americium divalent where it really isn't.", "The ground state's moments on americium are the spins alone, without the orbital moments that spin–orbit coupling brings. In trivalent americium, the usual kind, the orbital moment cancels the spin, so americium may really have no moment.", "r²SCAN puts the filled 5f levels of americium too high and the empty ones too low, so the real gap may be much wider than r²SCAN's, as it was by 1.5 to 2 eV in our tests of three dioxides.", "With spin–orbit coupling a gap in r²SCAN+U is usually too narrow, so it needn't be nearer the real one than the gap without.", "r²SCAN+U can choose the wrong magnetic order, or give one to a crystal that really has none."], "caution": "The crystal's structure or ground state is in some doubt; see the notes after the results.", "structure": {"cell": {"a": 7.63, "b": 7.681, "c": 7.814, "alpha": 62.73, "beta": 89.45, "gamma": 62.63}, "sites": [["Fr", "2i", 0.2019, 0.2456, 0.3102], ["Am", "2i", 0.2408, 0.741, 0.2892], ["W", "2i", 0.3039, 0.7243, 0.8171], ["W", "2i", 0.3098, 0.2224, 0.8111], ["O", "2i", 0.0571, 0.2964, 0.7182], ["O", "2i", 0.0616, 0.8705, 0.8657], ["O", "2i", 0.229, 0.7853, 0.5684], ["O", "2i", 0.2504, 0.4289, 0.8816], ["O", "2i", 0.3708, 0.9723, 0.0799], ["O", "2i", 0.3795, 0.9283, 0.7594], ["O", "2i", 0.3878, 0.3564, 0.5835], ["O", "2i", 0.4115, 0.5369, 0.1211]], "relaxed_in": "r²SCAN+U (U = 3 eV on W)", "starting_structure": "a guess, made by putting other elements into another crystal's structure, with its cell estimated from like compounds, by learned potentials and a fit to DFT's volumes"}, "values": {"filled_shells": {"Am 6d": {"electrons_per_atom": 1.1, "centre_eV": -4.54, "lower_mark_eV": -6.7, "upper_mark_eV": -2.4}, "Am 5f": {"electrons_per_atom": 6.2, "centre_eV": -0.57, "lower_mark_eV": -2.2, "upper_mark_eV": -0.1}, "W 5d": {"electrons_per_atom": 3.0, "centre_eV": -5.37, "lower_mark_eV": -6.8, "upper_mark_eV": -3.5}, "O 2p": {"electrons_per_atom": 4.8, "centre_eV": -3.75, "lower_mark_eV": -6.3, "upper_mark_eV": -2.1}}, "shares_within_0.3_eV_of_the_valence_band_top_percent": {"Am 5f": 91, "O 2p": 6, "W 5d": 1, "the rest": 1}, "shares_within_0.3_eV_of_the_conduction_band_bottom_percent": {"Am 5f": 89, "O 2p": 6, "W 5d": 2, "Am 6d": 1, "the rest": 2}, "shares_of_the_highest_filled_state_percent": {"Am 5f": 85, "O 2p": 12, "W 5d": 1, "the rest": 2}, "shares_of_the_lowest_empty_state_percent": {"Am 5f": 92, "O 2p": 3, "W 5d": 2, "Am 6d": 2, "the rest": 2}, "other_spins_edge_below_the_valence_band_top_eV": 1.71, "other_spins_edge_above_the_conduction_band_bottom_eV": 1.83, "top_and_bottom_have_opposite_spins": false}, "ground_state": {"method": "r²SCAN+U", "program": "our DFT code", "energy_above_hull_meV_per_atom": 15, "magnetic_order": "ferromagnetic", "kind_of_order_is_decided_in_this_method": false}, "notes_on_the_results": {"notes": ["The remaining notes are on the crystal's structure and ground state.", "The crystal's relaxation began in space group C2/c with 24 atoms in the primitive cell, and didn't keep that symmetry.", "The magnetic order is undecided, since the lowest states are too close to rank with confidence.", "The gap depends on the order: in r²SCAN+U and on the same k-points, another state, with opposed spins and no net moment, has a gap that is 0.15 eV wider."]}, "run_times": {"this_property": ["Our DFT code, r²SCAN+U single point with density of states (48 atoms, 75 k-points, 360-point k-mesh for the density of states, spin-polarised): 31 min on 16 vCPUs (Intel Xeon)."]}}